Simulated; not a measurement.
{"formula": "TlCuZrS3", "space_group": "Cmcm", "property": "refractive index and optical absorption", "method": {"name": "r²SCAN by independent particles, moved to HSE06's gap, without excitons, local fields, phonons or spin–orbit coupling", "program": "dft", "known_error": "In our tests on 54 crystals with direct gaps over 1.2 eV, it missed the refractive index measured below the gap by 3% on average, while Abbe numbers were about a quarter too high, and absorption near the edge was often only half the measured."}, "notes": ["If p, d or f levels of Tl form a band edge, spin–orbit coupling mixes them, which can brighten a weak or forbidden transition, though not one that parity forbids, and can shrink the spread between polarisations.", "The onsets share the error of HSE06's gap. In our tests on nine compounds of Cu with an early transition metal, HSE06 was usually too wide, by 0.3 eV on average, and in two such oxides of Ag it was within 0.25.", "The remaining notes are on the crystal's structure and ground state.", "r²SCAN puts Cu's and Ag's filled d levels too high, so such a compound's gap is typically 0.6 to 1.1 eV too narrow, and can close."], "caution": "Some of these results are doubtful; see the notes after them.", "values": {"refractive_index_at_long_wavelengths": 2.94, "electronic_permittivity": 8.63, "refractive_index_at_589_nm": 3.33, "refractive_index_at_589_nm_by_polarisation": {"along a": 3.24, "along b": 3.19, "along c": 3.57}, "birefringence_at_long_wavelengths": 0.258, "birefringence_at_589_nm": 0.386, "abbe_number": null, "onset_of_direct_absorption_at_1_per_μm_eV": 1.73, "onset_above_band_gap_eV": 0.18, "onset_of_direct_absorption_at_10_per_μm_eV": 2.66, "direct_absorption_at_589_nm_per_μm": 6.5, "efficiency_of_an_ideal_solar_cell_0.5_μm_thick_by_direct_absorption_percent": 25.1}, "structure": {"cell": {"a": 3.732, "b": 14.228, "c": 9.809}, "sites": [["Tl", "4c", 0, 0.2567, 0.25], ["Cu", "4c", 0, 0.5375, 0.25], ["Zr", "4a", 0, 0, 0], ["S", "4c", 0, 0.9394, 0.25], ["S", "8f", 0, 0.3787, 0.5519]], "relaxed_in": "r²SCAN", "starting_structure": "a calculated one from the Materials Project"}, "ground_state": {"method": "r²SCAN", "program": "dft", "energy_above_hull_meV_per_atom": 0, "magnetic_order": "none"}, "notes_on_the_results": {"notes": ["Every transition is moved up by 0.67 eV, which makes the least direct gap 1.57 eV, as in HSE06. The band gap in HSE06 is 1.55 eV, and without phonons nothing is absorbed between the two.", "The transition across r²SCAN's least direct gap, at Γ, is forbidden or nearly so: its Kane energy 2|p|²/m is under 0.01 eV. The first transition at that point whose mean Kane energy is 1 eV or more lies 1.01 eV higher.", "Some polarisation reaches 1 per μm at 1.69 eV, and at 1.95 eV all of them do, a spread of 0.26 eV. By axis, it is first reached at 1.69 eV along a, 1.95 eV along b and 1.85 eV along c.", "Up to 9 eV, the mean ε₂, smoothed, has peaks of 15 at 3.4 eV and 9.9 at 5.4 eV.", "Light of 589 nm lies above the direct gap, so the index there is the real part of a complex one, which we haven't tested and which can change fast with the wavelength. The mean index rises by 0.2498 from 656 to 486 nm, for an Abbe number of 9.3, which doesn't count, since the crystal absorbs at or near those wavelengths.", "Sunlight (AM1.5G) offers 27.3 mA/cm² above the band gap of 1.55 eV, of which a film 500 nm thick on a mirror, with no reflection at its front, absorbs 21.9. With only the radiative loss of a perfect absorber with that gap, a film's efficiency would be 25.1%."]}, "run_times": {"this_property": ["HSE06 single point with band energies (12 atoms, 81 k-points, bands at 6 k-points): 37 s on 16 vCPUs (AMD EPYC).", "r²SCAN single point with independent-particle optics, 2 runs (12 atoms, 120 k-points): 20 s (1 k-point for the optics, 28 empty bands) and 7.7 min (60 empty bands) on 4 vCPUs (AMD EPYC).", "Together these used 42 vCPU-minutes."]}}